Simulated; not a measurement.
{"formula": "ScZn12", "space_group": "I4/mmm", "property": "surface energy and work function", "of": {"face": "(1 1 0)", "terminations": ["2 Zn, with 2 Zn at 0.91 Å and 2 Zn at 1.75 Å beneath it as cut", "2 Zn, with 2 Zn at 0.84 Å and ScZn2 at 2.15 Å beneath it as cut"]}, "method": {"name": "r²SCAN on a slab", "program": "dft", "known_error": "In our r²SCAN tests, work functions were 0.2 eV too low on average and up to 0.7 (37 faces of 16 crystals), and five elements' mean surface energies within 21% of measurement; compounds' are untested."}, "notes": ["The surface stress is rough: in our test on one face of a metal, it went from 0.8 to 1.9 N/m with the mesh and the thickness.", "The cut breaks 57.7 Zn–Zn (2.53 to 3.13 Å) and 6.4 Sc–Zn (3.31 Å) bonds per nm², for the two new faces together.", "The slab's two sides differ, so its energy and stress are their means, and any pair of numbers is in the order of the terminations.", "The slab is bare and stoichiometric. A learned potential (PET-OMat) chose its cut and starting positions, from which r²SCAN relaxed it, with its middle held. A reconstruction may have been missed, and no other thickness was tried."], "structure": {"cell": {"a": 8.656, "c": 5.095}, "sites": [["Sc", "2a", 0, 0, 0], ["Zn", "8f", 0.25, 0.25, 0.25], ["Zn", "8i", 0.3519, 0, 0], ["Zn", "8j", 0.2858, 0.5, 0]], "relaxed_in": "r²SCAN", "starting_structure": "a measured one from the Crystallography Open Database", "slab": {"atoms": 26, "thickness_A": 12.2, "surface_cell": {"a": 5.09, "b": 6.63, "gamma": 67.4}}}, "values": {"mean_surface_energy_J_per_m2": 1.29, "work_function_eV": [4.65, 4.23], "mean_tensile_surface_stress_averaged_over_directions_N_per_m": 1.8, "outer_atoms_move_out_from_slab_middle_A": [{"Zn": 0.07}, {"Zn": -0.17}]}, "ground_state": {"method": "r²SCAN", "program": "dft", "energy_above_hull_meV_per_atom": 0, "magnetic_order": "none"}, "notes_on_the_results": {"notes": ["Another cut of this face gives 1.27 J/m²."]}, "run_times": {"this_property": ["The learned potential PET-OMat, first guess at the structure, which DFT may not use (13 atoms): 10 s on 4 vCPUs (AMD EPYC).", "The learned potential PET-OMat, screening and relaxations of candidate slabs, 3 runs (at most 112 atoms): from 96 s (1 face) to 7.6 min (12 faces) on 16 vCPUs, summing to 12 min.", "r²SCAN relaxation in a fixed cell, 6 runs (cell with vacuum): from 31 s (52 atoms, 24 k-points, 5 steps) to 2.3 min (78 atoms, 24 k-points, 5 steps) on 16 vCPUs (AMD EPYC), summing to 7.5 min.", "r²SCAN single point, 12 runs: from 8 s (13 atoms, 11×11×11 k-mesh) to 6.8 min (78 atoms, 44 k-points, cell with vacuum) on 16 vCPUs, summing to 18 min.", "Together these used 10 vCPU-hours.", "These runs were for 6 cuts of its faces together."]}}